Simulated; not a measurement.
{"formula": "W3MoTe4Se4", "space_group": "P3m1", "property": "piezoelectric response", "method": {"name": "r²SCAN+rVV10, from the Berry phases and stresses of strained cells, the Born charges and the vibrations at Γ, at 0 K, with the response to a field in r²SCAN", "program": "dft", "known_error": "In our tests of r²SCAN on three crystals like wurtzite, d₃₃ was 2 to 20% from the measured one, and a soft crystal's coefficients, or those whose electrons' and atoms' parts largely cancel, can be much further off."}, "notes": ["The coefficients are the independent ones of one domain, in Voigt's notation, with x along a and y in the plane of a and b. e is for a held strain, and d for a free crystal. Both change sign in the inverted crystal.", "The values leave out spin–orbit coupling.", "The remaining notes are on the crystal's structure and ground state.", "Without spin–orbit coupling, a narrow gap in r²SCAN+rVV10 of a compound of Sb, Te, Hg or Tl can be too wide as well as too narrow.", "With spin–orbit coupling a gap in r²SCAN+rVV10 is usually too narrow, so it needn't be nearer the real one than the gap without."], "caution": "Some of these results are doubtful; see the notes after them.", "structure": {"cell": {"a": 3.412, "c": 27.417}, "sites": [["W", "1a", 0, 0, 0], ["W", "1a", 0, 0, 0.4862], ["W", "1b", "1/3", "2/3", 0.2363], ["Mo", "1b", "1/3", "2/3", 0.75], ["Te", "1a", 0, 0, 0.6828], ["Te", "1a", 0, 0, 0.8173], ["Te", "1b", "1/3", "2/3", 0.4187], ["Te", "1b", "1/3", "2/3", 0.5537], ["Se", "1a", 0, 0, 0.1769], ["Se", "1a", 0, 0, 0.2956], ["Se", "1b", "1/3", "2/3", 0.0593], ["Se", "1b", "1/3", "2/3", 0.9406]], "relaxed_in": "r²SCAN+rVV10", "starting_structure": "a calculated one from the Alexandria database"}, "values": {"largest_longitudinal_e_C_per_m2": 0.05, "largest_longitudinal_d_pC_per_N": 0.4, "largest_shear_d_pC_per_N": 0.8, "size_of_hydrostatic_d_pC_per_N": 0.1, "largest_longitudinal_g_mV_m_per_N": 2.4, "largest_thickness_coupling_k2_percent": 0.0, "largest_shear_thickness_coupling_k2_percent": 0.0, "largest_clamped_film_e31f_C_per_m2": 0.06, "largest_harvesting_figure_GPa": 0.02, "e_C_per_m2": {"e15": 0.0, "e22": 0.05, "e31": 0.0, "e33": 0.0}, "d_pC_per_N": {"d15": 0.0, "d22": 0.4, "d31": 0.0, "d33": 0.1}, "elastic_constants_GPa": {"C11": 168, "C12": 34.7, "C13": 11.3, "C33": 46.4, "C44": 17.0, "C14": 0.0}}, "ground_state": {"method": "r²SCAN+rVV10", "program": "dft", "energy_above_hull_meV_per_atom": 42, "magnetic_order": "none"}, "notes_on_the_results": {"notes": ["The longitudinal e is largest in size along (x, y, z) = (0.00, 1.00, 0.01), at +0.05 C/m². Of that, +0.04 comes from the electrons with the atoms held, and +0.01 from the atoms' shifts.", "A plate's most nearly longitudinal thickness vibration has a coupling k² of under 0.1%, however the plate is cut. A shear thickness vibration's k² is under 0.1% in any cut.", "In a film that its substrate holds in the plane, the transverse coefficient e₃₁,f, which is the charge on its faces for a stretch in the plane, is up to 0.06 C/m² in size, with the film's normal along (x, y, z) = (0.00, 1.00, 0.00). With that normal, e₃₁,f is −0.06 C/m² for a stretch along (x, y, z) = (1.00, 0.00, 0.00), against 0.00 for one across that. Of the −0.06, −0.05 comes from the electrons with the atoms held, and −0.01 from the atoms' shifts. The harvesting figure e₃₁,f²/ε is under 0.1 GPa.", "In size, the largest longitudinal d is 0.4 pC/N, along (x, y, z) = (0.00, 1.00, 0.02). The largest voltage coefficient g of a plate with electrodes on its faces, which is d over the free crystal's permittivity, both along its normal, is 2.4 mV m/N, along (x, y, z) = (0.00, 1.00, 0.03). The largest shear coefficient of any cut is 0.8 pC/N in size, with the field along a, and the shear in a plane that contains the field. The hydrostatic coefficient, which is the polarisation that an equal pressure on all sides gives, is 0.1 pC/N in size. For a field along the polar axis, in whichever sense gives the larger result, the least of the three principal strain coefficients is 0.0 pC/N. That is no further from zero than its error of 0.8 pC/N, so its sign isn't settled.", "No total e here reaches 0.1 C/m², and two programs' values can differ by 0.02 C/m², so e and the figures that follow from it are rough.", "The lowest vibration at Γ, at 15 cm⁻¹, is too near zero to tell whether the crystal would distort."]}, "run_times": {"this_property": ["r²SCAN+rVV10 finite-difference Γ-point phonons with their ground state (12 atoms, 144 k-points): 2.2 min on 16 vCPUs (AMD EPYC).", "r²SCAN DFPT permittivity and Born charges with their ground state (12 atoms, 144 k-points, further k-points of its own for the field's response): 39 s on 16 vCPUs (AMD EPYC).", "r²SCAN+rVV10 single point with Berry-phase polarisation, 5 runs (12 atoms, 338 k-points): 13 to 56 s each on 16 vCPUs, summing to 2.9 min.", "Together these used 91 vCPU-minutes."]}}